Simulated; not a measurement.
{"formula": "K5AgP2", "space_group": "P6_3/mmc", "property": "electric field gradients and quadrupole couplings", "method": {"name": "r²SCAN+rVV10", "program": "dft", "known_error": "In our tests on 74 crystals, 83 quadrupole couplings of various elements lay typically 10% from the measured ones, and within 25% four times in five, though small ones can be far off."}, "notes": ["The gradients are for atoms at rest. Vzz is the tensor's principal value of largest size. A coupling is the size of eQVzz/h, for the isotope's tabulated quadrupole moment Q (Stone, IAEA, INDC(NDS)-0833, 2021). A site's number counts its element's sites in the structure's order."], "caution": "The crystal's structure or ground state is in some doubt; see the notes after the results.", "values": {"sites": {"K1": {"Vzz_1e21_V_per_m2": 1.42, "asymmetry": 0.0, "Vzz_axis": "along c", "isotope": "39K", "quadrupole_coupling_size_MHz": 2.07, "highest_NQR_line_MHz": 1.03}, "K2": {"Vzz_1e21_V_per_m2": 4.53, "asymmetry": 0.0, "Vzz_axis": "along c", "isotope": "39K", "quadrupole_coupling_size_MHz": 6.61, "highest_NQR_line_MHz": 3.3}, "K3": {"Vzz_1e21_V_per_m2": -0.71, "asymmetry": 0.0, "Vzz_axis": "along c (towards a neighbouring P)", "isotope": "39K", "quadrupole_coupling_size_MHz": 1.03, "highest_NQR_line_MHz": 0.515}, "Ag": {"Vzz_1e21_V_per_m2": -25.4, "asymmetry": 0.0}, "P": {"Vzz_1e21_V_per_m2": 2.05, "asymmetry": 0.0}}}, "structure": {"cell": {"a": 5.619, "c": 18.749}, "sites": [["K", "2c", "1/3", "2/3", 0.25], ["K", "4e", 0, 0, 0.1423], ["K", "4f", "1/3", "2/3", 0.0499], ["Ag", "2d", "1/3", "2/3", 0.75], ["P", "4f", "1/3", "2/3", 0.6217]], "relaxed_in": "r²SCAN+rVV10", "starting_structure": "a calculated one from the Alexandria database"}, "ground_state": {"method": "r²SCAN+rVV10", "program": "dft", "energy_above_hull_meV_per_atom": 3, "magnetic_order": "none"}, "notes_on_the_results": {"notes": ["The remaining notes are on the crystal's structure and ground state.", "At its size, the gap in r²SCAN+rVV10 is typically 20 to 40% too narrow, by our tests, and can be under half the real one."]}, "run_times": {"this_property": ["r²SCAN+rVV10 single point with electric field gradients (16 atoms, 98 k-points): 33 s on 4 vCPUs (Intel Xeon)."]}}